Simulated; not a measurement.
{"formula": "Sr2La2MgRuO8", "space_group": "P-1", "property": "band gap", "method": {"name": "HSE06, without phonons or spin–orbit coupling", "program": "dft", "known_error": "In our one test on a magnet of a 4d or 5d metal HSE06's gap was about 2 eV wider than the measured one, and in 44 magnetic insulators of 3d metals it missed by 0.7 eV on average."}, "notes": ["Whether the gap is direct is judged in the zone of the magnetic cell, which is twice as large as the crystal's primitive cell and folds its bands.", "The remaining notes are on the crystal's structure and ground state.", "Without a U, r²SCAN can turn an insulating oxide or halide with moments into a metal.", "r²SCAN can give a metal moments that are too large, or that the real one lacks, and can choose the wrong order."], "caution": "Some of these results are doubtful; see the notes after them.", "values": {"band_gap_eV": 1.28, "gap_type": "indirect", "least_direct_gap_eV": 1.37}, "structure": {"cell": {"a": 6.883, "b": 7.792, "c": 15.185, "alpha": 82.4, "beta": 80.81, "gamma": 73.63}, "sites": [["Sr", "2i", 0.003, 0.4314, 0.2841], ["Sr", "2i", 0.0093, 0.9237, 0.2808], ["Sr", "2i", 0.2444, 0.5742, 0.4655], ["Sr", "2i", 0.2458, 0.0709, 0.4618], ["La", "2i", 0.2375, 0.9329, 0.0362], ["La", "2i", 0.2381, 0.4283, 0.0337], ["La", "2i", 0.4871, 0.432, 0.793], ["La", "2i", 0.4888, 0.9274, 0.7898], ["Mg", "2i", 0.1152, 0.2527, 0.874], ["Mg", "2i", 0.1175, 0.7527, 0.8741], ["Ru", "2i", 0.3712, 0.7531, 0.6249], ["Ru", "2i", 0.3723, 0.2488, 0.6248], ["O", "2i", 0.011, 0.7469, 0.0013], ["O", "2i", 0.0873, 0.342, 0.5871], ["O", "2i", 0.0949, 0.8214, 0.5794], ["O", "2i", 0.1212, 0.5016, 0.8743], ["O", "2i", 0.1434, 0.9951, 0.877], ["O", "2i", 0.1865, 0.6743, 0.167], ["O", "2i", 0.1974, 0.1506, 0.156], ["O", "2i", 0.2414, 0.7544, 0.7468], ["O", "2i", 0.259, 0.2466, 0.7494], ["O", "2i", 0.3445, 0.8426, 0.3324], ["O", "2i", 0.353, 0.3191, 0.3232], ["O", "2i", 0.3636, 0.0035, 0.6238], ["O", "2i", 0.3916, 0.4945, 0.6299], ["O", "2i", 0.4315, 0.1762, 0.9228], ["O", "2i", 0.4459, 0.6502, 0.9097], ["O", "2i", 0.4913, 0.2522, 0.4985]], "relaxed_in": "r²SCAN", "starting_structure": "a calculated one from the Alexandria database"}, "ground_state": {"method": "r²SCAN", "program": "dft", "energy_above_hull_meV_per_atom": 19, "band_gap_eV": 0.0, "magnetic_order": "antiferromagnetic", "kind_of_order_is_decided_in_this_method": false}, "notes_on_the_results": {"notes": ["HSE06's state is the lower of two that were found with the d or f orbitals filled differently, by 7 meV per atom.", "HSE06 can hold up moments and open a false gap in a compound of a 4d or 5d metal that is really a metal, as many ruthenates and molybdates are.", "The structure was relaxed as a metal's, since r²SCAN leaves it no gap.", "The remaining notes are on the crystal's structure and ground state.", "The crystal's relaxation began in space group C2/m with 28 atoms in the primitive cell, and didn't keep that symmetry.", "The magnetic order is undecided, since the lowest states are too close to rank with confidence.", "The ground state's Fermi level lies less than 0.1 eV below a gap of about 0.3 eV, with 2 holes between them for every 112 atoms.", "The ground state leaves out spin–orbit coupling, which is strong on Ru, and can change or remove the moments, and with them the order and any gap."]}, "run_times": {"this_property": ["HSE06 single point with band energies, 2 runs (112 atoms, 4 k-points, bands at 1 k-point, spin-polarised): 5.2 to 17 min each on 32 vCPUs.", "PBEsol+U single point, 6 runs (112 atoms, 3 k-points, spin-polarised): 32 s to 1.7 min each on 16 vCPUs (AMD EPYC), summing to 5.2 min.", "PBEsol+U search for the lowest filling of the orbitals (112 atoms, 3 k-points, spin-polarised, light settings): 32 min on 16 vCPUs (AMD EPYC).", "Together these used 22 vCPU-hours."]}}